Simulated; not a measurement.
{"material": "amorphous SiO₂/largely crystalline HfO₂ with an oxide layer of 50% Ce and 50% In", "family": "dipole layers between amorphous silica and largely crystalline hafnia", "design": {"dopant": "Ce", "codopant": "In", "share": 50}, "added_cations_1e14_per_cm2": {"Ce": 3.63, "In": 3.63}, "method": "Learned potentials made this structure. NEP89 quenched the two films, and PET-MAD relaxed them, and then, with every mass set to 25 u, melted the middle of the stack at 5000 K, held it at 3200 K for 4.5 ps, cooled it to 1400 K in 9 ps and then to 100 K, and relaxed it. r²SCAN at 500 eV (PAW, Γ point, dipole correction) then relaxed it for up to 12 steps, towards 0.12 eV/Å. Atoms tagged 0 stayed where the potentials put them, and those tagged 2 moved as one body. The undoped stacks' and crystalline oxides' values were calculated beforehand in the DFT code, with the same PAW files. A threshold shift is the vacuum step of a blank, which is the same stack with a layer of HfO₂, less this stack's.", "check_against_measurements": "This method missed its check: for six elements, differences between mean shifts were 0.32 V off, where 0.25 was allowed and predicting no change gives 0.44. That supports a large change's direction, and not its size. The other quantities are unchecked. No measured shift was compared for Ce. No measured shift was compared for In.", "limits": "There is no silicon channel, gate metal or fixed charge, and the layer was put at the interface by hand. The potentials have no explicit long-range electrostatics. PET-MAD's energies favour large dipoles more than r²SCAN's do, so it probably exaggerates differences between layers. The slab's free faces can set its gap. The melt's height is fixed by an assumed volume for each oxide, which the added thickness mostly repeats.", "note": "This is one small glass. Its step scatters from glass to glass by 0.6 to 1.2 V, depending on the layer, so only the mean of many is a prediction. A state's shares are as the DFT code divides it among the atoms, and another division would give other shares.", "zero_of_the_shifts": "The blank only adds HfO₂ to HfO₂, which should shift nothing, yet its vacuum step lies 0.26 ± 0.05 V from that of the stack with no layer, for an unknown cause. So the zero of these shifts is unsure by about that much, and those from the blank were mostly more negative than the measured ones.", "threshold_shift_of_all_cells_V": {"mean": -0.339, "standard_error": 0.061, "cells": 121, "mean_from_the_stack_with_no_layer": -0.083}, "r2SCAN": {"vacuum_step_hafnia_less_silica_eV": -0.806, "slab_gap_eV": 1.509, "highest_filled_state_shares": {"Si": 0.0, "O": 0.95, "Hf": 0.05, "Ce": 0.0, "In": 0.0}, "lowest_empty_state_shares": {"Si": 0.0, "O": 0.04, "Hf": 0.0, "Ce": 0.96, "In": 0.0}, "threshold_shift_V": -0.587, "largest_force_left_eV_per_angstrom": 0.101, "dopants": {"Ce": {"effective_coordination_number": 4.34, "oxygen_bond_angstrom": 2.207, "share_of_its_oxygens_on_Si": 0.12, "share_of_its_oxygens_on_Hf": 0.75}, "In": {"effective_coordination_number": 4.47, "oxygen_bond_angstrom": 2.111, "share_of_its_oxygens_on_Si": 0.47, "share_of_its_oxygens_on_Hf": 0.59}}, "Si_O_Si_bridges": 42, "oxygens_on_one_Si": 12, "O_O_bonds": 0}, "structure_from_the_learned_potentials": {"cell_angstrom": [10.5, 10.5, 29.0], "elements": "Si O O O O O O O O O Si Si O Si O O O O O Si O O Si Si Si O O Si O O O O O Si Si Si Si O O O Si O Si O O Si O Si O O O O O O O Si Si O O Si O Si Si O O Si O O O O O Si Hf Hf O Hf Hf O O O Hf O Hf O O O O O O O O O O O Hf Hf O O O O O O O O O O O Hf O O O Hf O Hf Hf O Hf O O Hf O Hf Hf O O Hf O O Hf O O Hf Hf O Hf O O O Hf O Hf O O Hf Ce In O In Ce O Ce O O O O In O Ce O O O O O O O In", "tags": "0100100000001111101000011001101000111101010101101010101100100110000111101112121222122222222111221122211212211212121112121222111221112121111212211111111111111111111111", "positions_angstrom": [[1.001, 0.464, 6.137], [0.624, 9.183, 9.931], [0.733, 9.462, 5.51], [10.414, 1.648, 5.796], [2.76, 7.886, 10.622], [9.079, 9.995, 8.474], [3.467, 5.588, 7.349], [7.79, 6.24, 5.149], [2.524, 7.428, 5.524], [0.857, 7.606, 7.462], [3.625, 1.691, 6.601], [9.263, 5.832, 5.732], [9.534, 2.404, 12.49], [3.822, 8.984, 11.212], [7.307, 1.099, 12.384], [7.449, 3.886, 12.069], [7.215, 6.483, 11.584], [1.061, 4.887, 7.699], [4.606, 4.145, 11.537], [0.24, 6.236, 8.092], [2.949, 3.075, 7.088], [9.174, 3.035, 7.829], [0.988, 7.881, 5.86], [8.073, 5.154, 11.185], [1.937, 4.576, 14.438], [4.939, 6.402, 5.201], [7.831, 2.153, 5.771], [7.488, 10.486, 13.6], [0.495, 6.54, 9.661], [4.55, 7.909, 7.281], [4.81, 2.062, 9.889], [6.599, 3.22, 7.829], [0.977, 0.293, 7.743], [2.572, 4.368, 7.962], [8.099, 2.358, 11.729], [0.058, 10.42, 9.03], [0.085, 6.031, 12.676], [7.385, 8.926, 10.323], [10.41, 6.859, 5.139], [5.203, 8.223, 11.866], [3.802, 6.824, 6.316], [7.971, 2.345, 10.1], [9.294, 2.764, 6.205], [7.963, 4.823, 9.596], [5.089, 1.95, 5.933], [6.43, 7.722, 10.861], [2.945, 4.033, 9.488], [7.906, 3.385, 8.806], [8.381, 0.632, 14.837], [3.947, 0.714, 7.834], [0.726, 3.598, 14.914], [9.305, 6.053, 7.356], [10.477, 1.182, 9.984], [6.349, 5.993, 7.311], [1.448, 5.163, 12.975], [3.763, 3.135, 10.598], [7.565, 9.588, 8.805], [6.233, 4.165, 5.374], [0.546, 7.459, 12.024], [6.339, 5.727, 5.704], [6.504, 0.295, 8.579], [4.953, 0.646, 9.101], [1.126, 7.782, 10.53], [2.498, 0.951, 5.689], [7.126, 8.416, 7.786], [6.422, 2.822, 6.242], [9.533, 4.225, 5.48], [9.617, 5.275, 11.608], [5.649, 7.116, 9.584], [2.728, 2.333, 11.514], [4.442, 9.918, 10.045], [5.906, 7.376, 8.016], [0.348, 0.006, 18.068], [9.481, 2.066, 20.079], [0.696, 1.872, 19.072], [8.771, 7.093, 23.432], [8.719, 8.587, 19.624], [1.767, 8.348, 21.848], [3.647, 9.627, 20.148], [1.77, 0.373, 22.042], [3.52, 9.76, 22.331], [5.27, 8.348, 21.85], [7.348, 3.206, 16.853], [0.023, 5.944, 23.855], [3.52, 3.137, 23.803], [8.77, 5.621, 22.046], [0.02, 8.383, 23.804], [5.268, 3.097, 21.846], [7.016, 3.136, 23.802], [7.019, 8.386, 23.807], [3.521, 0.697, 23.856], [8.986, 9.663, 17.826], [5.04, 1.886, 19.222], [3.389, 4.194, 20.211], [3.52, 4.508, 22.331], [0.02, 9.758, 22.334], [9.729, 6.214, 14.04], [3.388, 3.9, 14.486], [0.021, 3.135, 23.8], [7.019, 0.696, 23.861], [1.77, 3.098, 21.846], [7.196, 8.161, 15.809], [2.756, 3.207, 17.579], [3.521, 5.946, 23.858], [9.914, 7.005, 19.66], [8.769, 8.348, 21.85], [5.272, 0.372, 22.042], [1.869, 7.672, 16.258], [3.632, 7.355, 17.344], [5.269, 5.622, 22.043], [10.267, 4.062, 20.233], [7.02, 9.758, 22.336], [5.66, 4.135, 17.664], [1.772, 7.093, 23.43], [5.263, 3.854, 19.632], [5.688, 9.306, 17.944], [5.326, 10.448, 19.515], [8.769, 0.372, 22.047], [8.243, 9.09, 13.267], [5.271, 1.843, 23.43], [7.496, 7.115, 18.973], [8.77, 1.844, 23.431], [5.27, 7.093, 23.432], [7.018, 5.947, 23.856], [6.383, 1.426, 16.912], [10.055, 1.864, 14.787], [7.151, 4.514, 20.176], [0.021, 0.696, 23.857], [1.771, 1.845, 23.429], [3.344, 8.421, 14.909], [6.022, 3.306, 15.144], [1.634, 3.88, 19.08], [7.019, 4.509, 22.331], [10.115, 10.229, 20.072], [0.021, 4.509, 22.33], [7.125, 9.874, 20.241], [0.041, 4.548, 17.851], [1.558, 8.955, 17.885], [8.875, 5.406, 19.148], [1.773, 5.623, 22.04], [10.027, 5.12, 16.068], [3.516, 8.387, 23.801], [8.769, 3.098, 21.848], [2.339, 10.09, 14.211], [5.794, 6.814, 17.619], [9.247, 8.152, 14.88], [0.898, 0.895, 13.555], [0.86, 1.725, 11.664], [2.884, 7.49, 19.49], [8.844, 3.38, 15.526], [5.393, 4.46, 13.496], [8.363, 2.496, 18.601], [10.231, 7.118, 16.473], [1.709, 5.744, 15.556], [1.892, 5.917, 18.898], [5.406, 8.278, 14.388], [0.837, 8.932, 14.948], [4.212, 2.392, 16.385], [6.009, 10.215, 14.235], [5.49, 6.269, 14.421], [3.262, 0.804, 15.452], [4.87, 6.233, 19.317], [8.148, 5.195, 17.223], [3.135, 9.804, 12.396], [0.221, 1.0, 16.382], [7.205, 10.091, 16.637]]}, "structure_after_r2SCAN": {"cell_angstrom": [10.5, 10.5, 29.0], "elements": "Si O O O O O O O O O Si Si O Si O O O O O Si O O Si Si Si O O Si O O O O O Si Si Si Si O O O Si O Si O O Si O Si O O O O O O O Si Si O O Si O Si Si O O Si O O O O O Si Hf Hf O Hf Hf O O O Hf O Hf O O O O O O O O O O O Hf Hf O O O O O O O O O O O Hf O O O Hf O Hf Hf O Hf O O Hf O Hf Hf O O Hf O O Hf O O Hf Hf O Hf O O O Hf O Hf O O Hf Ce In O In Ce O Ce O O O O In O Ce O O O O O O O In", "tags": "0100100000001111101000011001101000111101010101101010101100100110000111101112121222122222222111221122211212211212121112121222111221112121111212211111111111111111111111", "positions_angstrom": [[1.001, 0.464, 6.137], [0.646, 9.235, 9.912], [0.733, 9.462, 5.51], [10.414, 1.648, 5.796], [2.758, 7.903, 10.615], [9.079, 9.995, 8.474], [3.467, 5.588, 7.349], [7.79, 6.24, 5.149], [2.524, 7.428, 5.524], [0.857, 7.606, 7.462], [3.625, 1.691, 6.601], [9.263, 5.832, 5.732], [9.481, 2.461, 12.413], [3.793, 9.031, 11.19], [7.212, 1.172, 12.306], [7.402, 3.934, 12.031], [7.15, 6.502, 11.593], [1.061, 4.887, 7.699], [4.646, 4.193, 11.452], [0.24, 6.236, 8.092], [2.949, 3.075, 7.088], [9.174, 3.035, 7.829], [0.988, 7.881, 5.86], [8.014, 5.189, 11.143], [1.852, 4.675, 14.319], [4.939, 6.402, 5.201], [7.831, 2.153, 5.771], [7.401, 10.562, 13.506], [0.51, 6.57, 9.649], [4.55, 7.909, 7.281], [4.811, 2.062, 9.88], [6.599, 3.22, 7.829], [0.977, 0.293, 7.743], [2.572, 4.368, 7.962], [8.034, 2.413, 11.69], [0.049, 10.456, 9.023], [0.015, 6.114, 12.575], [7.377, 8.936, 10.323], [10.41, 6.859, 5.139], [5.165, 8.254, 11.866], [3.802, 6.824, 6.316], [7.946, 2.354, 10.072], [9.294, 2.764, 6.205], [7.912, 4.841, 9.561], [5.089, 1.95, 5.933], [6.399, 7.757, 10.861], [2.927, 4.03, 9.482], [7.906, 3.385, 8.806], [8.304, 0.716, 14.731], [3.947, 0.714, 7.834], [0.636, 3.699, 14.774], [9.305, 6.053, 7.356], [10.464, 1.243, 9.937], [6.349, 5.993, 7.311], [1.368, 5.228, 12.839], [3.778, 3.149, 10.577], [7.565, 9.588, 8.805], [6.233, 4.165, 5.374], [0.493, 7.55, 11.974], [6.339, 5.727, 5.704], [6.504, 0.295, 8.579], [4.96, 0.651, 9.091], [1.126, 7.829, 10.499], [2.498, 0.951, 5.689], [7.126, 8.416, 7.786], [6.422, 2.822, 6.242], [9.533, 4.225, 5.48], [9.566, 5.338, 11.505], [5.637, 7.134, 9.584], [2.742, 2.379, 11.518], [4.457, 9.91, 10.014], [5.906, 7.376, 8.016], [0.261, 0.168, 17.92], [9.348, 2.278, 19.867], [0.57, 2.098, 18.879], [8.573, 7.369, 23.147], [8.534, 8.794, 19.38], [1.569, 8.623, 21.562], [3.478, 9.854, 19.854], [1.573, 0.648, 21.757], [3.322, 10.035, 22.046], [5.072, 8.623, 21.564], [7.235, 3.354, 16.658], [-0.175, 6.219, 23.57], [3.322, 3.412, 23.517], [8.572, 5.896, 21.761], [-0.178, 8.659, 23.519], [5.07, 3.372, 21.561], [6.818, 3.411, 23.517], [6.822, 8.661, 23.522], [3.323, 0.972, 23.571], [8.897, 9.832, 17.586], [4.726, 2.144, 18.895], [3.19, 4.54, 19.945], [3.322, 4.784, 22.046], [-0.178, 10.034, 22.049], [9.616, 6.318, 13.903], [3.315, 4.028, 14.348], [-0.177, 3.411, 23.515], [6.821, 0.972, 23.576], [1.573, 3.374, 21.561], [7.081, 8.278, 15.67], [2.591, 3.467, 17.347], [3.323, 6.221, 23.573], [9.741, 7.227, 19.45], [8.571, 8.623, 21.564], [5.074, 0.648, 21.757], [1.734, 7.761, 16.186], [3.576, 7.558, 17.15], [5.071, 5.898, 21.758], [10.09, 4.312, 19.976], [6.822, 10.034, 22.051], [5.523, 4.294, 17.382], [1.574, 7.368, 23.144], [5.072, 4.138, 19.363], [5.477, 9.52, 17.68], [5.138, 10.706, 19.209], [8.571, 0.647, 21.762], [8.158, 9.179, 13.147], [5.073, 2.119, 23.144], [7.349, 7.335, 18.686], [8.572, 2.119, 23.146], [5.072, 7.369, 23.147], [6.82, 6.222, 23.571], [6.254, 1.584, 16.78], [9.97, 1.977, 14.651], [6.978, 4.742, 19.885], [-0.177, 0.972, 23.571], [1.573, 2.121, 23.144], [3.198, 8.489, 14.765], [5.94, 3.39, 14.939], [1.465, 4.13, 18.83], [6.821, 4.785, 22.046], [9.954, 10.445, 19.851], [-0.177, 4.784, 22.045], [6.938, 10.136, 19.948], [-0.13, 4.718, 17.627], [1.462, 9.112, 17.765], [8.724, 5.642, 18.901], [1.575, 5.899, 21.754], [9.875, 5.244, 15.842], [3.318, 8.662, 23.516], [8.571, 3.373, 21.562], [2.251, 10.193, 14.139], [5.724, 6.908, 17.258], [9.162, 8.303, 14.78], [0.837, 0.993, 13.455], [0.844, 1.847, 11.593], [2.864, 7.634, 19.286], [8.723, 3.492, 15.318], [5.33, 4.636, 13.421], [8.234, 2.657, 18.384], [10.088, 7.227, 16.336], [1.593, 5.868, 15.388], [1.721, 6.215, 18.484], [5.249, 8.4, 14.299], [0.731, 9.061, 14.883], [4.104, 2.529, 16.284], [5.924, 10.319, 14.15], [5.367, 6.384, 14.564], [3.175, 0.887, 15.393], [4.8, 6.317, 19.002], [7.981, 5.362, 16.963], [3.103, 9.89, 12.334], [0.171, 1.161, 16.238], [7.07, 10.24, 16.467]]}, "run_times": ["melt and quench of 2 cells with the learned potential PET-MAD, 64 runs (166 atoms): 2,064 to 6,425 s each on 4 vCPUs (AMD EPYC, Intel Xeon).", "r²SCAN relaxation, 127 runs (166 atoms): 439 to 4,465 s each on 16 vCPUs (AMD EPYC, Intel Xeon).", "HSE06 single point, 4 runs (166 atoms): 802 to 1,595 s each on 16 vCPUs (AMD EPYC, Intel Xeon).", "r²SCAN relaxation, with no result as it passed its time limit: 21,604 s on 16 vCPUs (AMD EPYC)."]}